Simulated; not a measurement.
{"formula": "BaTa6O16", "space_group": "Amm2", "property": "refractive index and optical absorption", "method": {"name": "r²SCAN by independent particles, moved to HSE06's gap, without excitons, local fields, phonons or spin–orbit coupling", "program": "dft", "known_error": "In our tests on 54 crystals with direct gaps over 1.2 eV, it missed the refractive index measured below the gap by 3% on average, while Abbe numbers were about a quarter too high, and absorption near the edge was often only half the measured."}, "notes": ["The onsets share the error of HSE06's gap. In our tests on 25 oxides of early transition metals to which it gave 2 to 4 eV, HSE06 missed the measured gap, mostly an edge of absorption, by 0.4 eV on average, and was usually too wide.", "Coordinates of k are in the reciprocal axes of the conventional cell.", "The remaining notes are on the crystal's structure and ground state.", "The gap in r²SCAN is typically 20 to 30% too narrow, by our tests."], "structure": {"cell": {"a": 3.882, "b": 10.283, "c": 15.124}, "sites": [["Ba", "2a", 0, 0, -0.0001], ["Ta", "2b", 0.5, 0, 0.1943], ["Ta", "2b", 0.5, 0, 0.4074], ["Ta", "4e", 0.5, 0.1852, 0.5848], ["Ta", "4e", 0.5, 0.1858, 0.8334], ["O", "2a", 0, 0, 0.1856], ["O", "2a", 0, 0, 0.4032], ["O", "2b", 0.5, 0, 0.5427], ["O", "2b", 0.5, 0, 0.8777], ["O", "4d", 0, 0.1763, 0.8516], ["O", "4d", 0, 0.1908, 0.5812], ["O", "4e", 0.5, 0.1225, 0.2944], ["O", "4e", 0.5, 0.1269, 0.0951], ["O", "4e", 0.5, 0.1504, 0.7112], ["O", "4e", 0.5, 0.1983, 0.4473]], "relaxed_in": "r²SCAN", "starting_structure": "a calculated one from the Materials Project"}, "values": {"refractive_index_at_long_wavelengths": 2.15, "electronic_permittivity": 4.61, "refractive_index_at_589_nm": 2.21, "refractive_index_at_589_nm_by_polarisation": {"along a": 2.35, "along b": 2.1, "along c": 2.17}, "birefringence_at_long_wavelengths": 0.214, "birefringence_at_589_nm": 0.251, "abbe_number": 25, "onset_of_direct_absorption_at_1_per_μm_eV": 4.54, "onset_above_band_gap_eV": 0.81, "onset_of_direct_absorption_at_10_per_μm_eV": 4.78, "direct_absorption_at_589_nm_per_μm": 0, "efficiency_of_an_ideal_solar_cell_0.5_μm_thick_by_direct_absorption_percent": 0.0}, "ground_state": {"method": "r²SCAN", "program": "dft", "energy_above_hull_meV_per_atom": 7, "magnetic_order": "none"}, "notes_on_the_results": {"notes": ["Every transition is moved up by 0.96 eV, which makes the least direct gap 4.46 eV, as in HSE06. The band gap in HSE06 is 3.73 eV, and without phonons nothing is absorbed between the two.", "The transition across r²SCAN's least direct gap, at the zone-boundary point k = (0, 0.5, 0.5), is weak: its Kane energy 2|p|²/m is 0.05 eV, as a mean over polarisations (0.16 along a, 0.00 along b and 0.00 along c). The first transition at that point whose mean Kane energy is 1 eV or more lies 0.38 eV higher.", "Some polarisation reaches 1 per μm at 4.51 eV, and at 4.66 eV all of them do, a spread of 0.15 eV. By axis, it is first reached at 4.51 eV along a, 4.58 eV along b and 4.66 eV along c.", "Up to 11 eV, the mean ε₂, smoothed, has a peak of 7.2 at 6.7 eV."]}, "run_times": {"this_property": ["HSE06 single point with band energies (23 atoms, 54 k-points, bands at 3 k-points): 95 s on 16 vCPUs (AMD EPYC).", "r²SCAN single point with independent-particle optics, 2 runs (23 atoms, 63 k-points): 28 s (1 k-point for the optics, 71 empty bands) and 11 min (102 empty bands) on 4 vCPUs (AMD EPYC).", "Together these used 72 vCPU-minutes."]}}